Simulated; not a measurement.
{"formula": "LaYMn2Si2", "space_group": "P4mm", "property": "magnetic moments under pressure", "method": {"name": "r²SCAN, from cells of slightly less and more volume with the shape and atoms relaxed, at 0 K", "program": "dft", "known_error": "In our tests of r²SCAN on three strongly magnetic metals, the net moment's fall with pressure was within 12% of the measured one in two of them, but three times too small in YFe₂, and in 29 crystals whose d ln m/d ln V was 1 or more, another meta-GGA found no magnetic order in half, and typically differed by a factor of two in the rest."}, "notes": ["r²SCAN can give V, Cr or Mn moments that are too large, or that the real metal lacks, and may then make it far too soft. In one test, on ten metals in which a third or more of the atoms were of those elements and had at least 1 μB, three bulk moduli were 24 to 43% below the measured ones, and the rest within 18%.", "The remaining notes are on the crystal's structure and ground state.", "r²SCAN can give a metal moments that are too large, or that the real one lacks, and can choose the wrong order.", "r²SCAN's large moments on Mn made several metals' volumes over 5% too large in our tests."], "values": {"log_moment_slope_with_log_volume": 0.53, "hydrostatic_bulk_modulus_GPa": 73.1}, "structure": {"cell": {"a": 4.111, "c": 7.377}, "sites": [["La", "1a", 0, 0, 0], ["Y", "1b", 0.5, 0.5, 0.3281], ["Mn", "2c", 0.5, 0, 0.654], ["Si", "1a", 0, 0, 0.4464], ["Si", "1b", 0.5, 0.5, 0.8578]], "relaxed_in": "r²SCAN", "starting_structure": "a calculated one from the Alexandria database"}, "ground_state": {"method": "r²SCAN", "program": "dft", "energy_above_hull_meV_per_atom": 18, "magnetic_order": "antiferromagnetic"}, "notes_on_the_results": {"notes": ["With 2% less and more volume (steps of 0.02 in ln V), and the shape and atoms relaxed, in the same magnetic order, the pressure changes by +1.52 and −1.40 GPa, which is a bulk modulus of 73.1 GPa. Each 1% of volume changes a by 0.28% and c by 0.44%.", "The integral of the spin density's size, which is 1.51 μB per atom, changes by −1.09% when squeezed and by +1.03% when stretched, so d ln m/d ln V is 0.53."]}, "run_times": {"this_property": ["r²SCAN relaxation in a fixed cell, 5 runs (12 atoms, 392 k-points, spin-polarised): from 27 s (1 step) to 2.3 min (3 steps) on 16 vCPUs, summing to 6.7 min."]}}